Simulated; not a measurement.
{"formula": "CaInF5", "space_group": "C2/c", "property": "electric field gradients and quadrupole couplings", "method": {"name": "r²SCAN", "program": "dft", "known_error": "In our tests on 74 crystals, 83 quadrupole couplings of various elements lay typically 10% from the measured ones, and within 25% four times in five, though small ones can be far off."}, "notes": ["The gradients are for atoms at rest. Vzz is the tensor's principal value of largest size. A coupling is the size of eQVzz/h, for the isotope's tabulated quadrupole moment Q (Stone, IAEA, INDC(NDS)-0833, 2021). A site's number counts its element's sites in the structure's order.", "Spin–orbit coupling is left out, which can move the gradients at and beside In. In our tests it moved some heavy elements' by next to nothing, and Bi's in Bi₂Se₃ by over half.", "The remaining notes are on the crystal's structure and ground state.", "The gap of a halide in r²SCAN is typically 25 to 35% too narrow, by our tests."], "caution": "Some of these results are doubtful; see the notes after them.", "structure": {"cell": {"a": 9.325, "b": 6.735, "c": 7.945, "beta": 115.2}, "sites": [["Ca", "4e", 0, 0.4613, 0.25], ["In", "4a", 0, 0, 0], ["F", "4e", 0, 0.1044, 0.25], ["F", "8f", 0.0122, 0.3052, 0.9661], ["F", "8f", 0.2397, 0.025, 0.6255]], "relaxed_in": "r²SCAN", "starting_structure": "a calculated one, made by putting other elements into a structure from the Materials Project or the Crystallography Open Database and relaxing it with the learned potential PET-OMat"}, "values": {"sites": {"Ca": {"Vzz_1e21_V_per_m2": -3.07, "asymmetry": 0.07, "isotope": "43Ca", "quadrupole_coupling_size_MHz": 3.03, "highest_NQR_line_MHz": 0.648}, "In": {"Vzz_1e21_V_per_m2": 10.6, "asymmetry": 0.59, "Vzz_axis": "at 89° to its shortest bond (to F)", "isotope": "115In", "quadrupole_coupling_size_MHz": 198, "highest_NQR_line_MHz": 32.1}, "F1": {"Vzz_1e21_V_per_m2": 7.84, "asymmetry": 0.84}, "F2": {"Vzz_1e21_V_per_m2": 7.03, "asymmetry": 0.66}, "F3": {"Vzz_1e21_V_per_m2": 9.55, "asymmetry": 0.04}}}, "ground_state": {"method": "r²SCAN", "program": "dft", "energy_above_hull_meV_per_atom": 32, "magnetic_order": "none"}, "notes_on_the_results": {"notes": ["By Löwdin's projections, In's p orbital along the axis of Vzz holds 0.30 electrons, and the two across it 0.32 each on average. These counts move charge from anions to cations, so they compare only between sites with like neighbours, and to about 0.03 electron. In our tests an imbalance of under 0.2 electron followed the gradient poorly.", "Where the asymmetry is near 1, Vzz's sign and axis say little."]}, "run_times": {"this_property": ["r²SCAN single point with electric field gradients (14 atoms, 192 k-points): 7 s on 16 vCPUs (AMD EPYC).", "r²SCAN single point (14 atoms, 192 k-points): 8 s on 16 vCPUs (AMD EPYC).", "Together these used 4.0 vCPU-minutes."]}}